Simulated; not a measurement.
{"formula": "Rb2NaAl6F21", "space_group": "C2", "property": "point defect", "of": {"defect": "O on F's site", "site": ["F", "4c", 0.0347, 0.6492, 0.2863]}, "method": {"name": "r²SCAN supercell at one k-point, searched from several starting structures in PBEsol, relaxed in VASP, given its energies by single points in our DFT code, corrected for its size, and set against HSE06's band edges", "program": "VASP 6.6.1 for the supercells' structures, with our DFT code for their energies, our DFT code for the band edges and the permittivity, and pydefect 0.10.1 for the correction", "known_error": "Twenty-four acceptors' levels were 0.26 eV from measured ones on average, and mostly too deep; formation energies were 0.5 eV off for Schottky and Frenkel pairs, nearly all in halides, and a like calculation of neutral oxygen vacancies was 0.8 eV off. All those tests but the oxygen vacancies' had VASP's energies for the supercells, and not our DFT code's. The cells weren't relaxed again in our DFT code, which would usually change the energies only slightly. A capture's relaxation and emission peak are more sensitive to that."}, "notes": ["The remaining notes are on the crystal's structure and ground state.", "The gap of a halide in r²SCAN is typically 25 to 35% too narrow, by our tests."], "caution": "Some of these results are doubtful; see the notes after them.", "structure": {"cell": {"a": 12.044, "b": 6.976, "c": 10.148, "beta": 113.19}, "sites": [["Rb", "4c", 0.1369, 0, 0.9066], ["Na", "2a", 0, 0.4787, 0], ["Al", "4c", 0.0635, 0.4653, 0.6909], ["Al", "4c", 0.1867, 0.7162, 0.3069], ["Al", "4c", 0.1867, 0.2156, 0.3099], ["F", "2b", 0, 0.5127, 0.5], ["F", "4c", 0.0347, 0.6492, 0.2863], ["F", "4c", 0.0525, 0.2841, 0.3395], ["F", "4c", 0.1076, 0.224, 0.1252], ["F", "4c", 0.1231, 0.4226, 0.8757], ["F", "4c", 0.1454, 0.9649, 0.3118], ["F", "4c", 0.1401, 0.7172, 0.12], ["F", "4c", 0.1603, 0.2835, 0.6642], ["F", "4c", 0.1754, 0.6498, 0.7119], ["F", "4c", 0.2305, 0.7047, 0.4989], ["F", "4c", 0.2308, 0.4658, 0.3133]], "relaxed_in": "r²SCAN", "starting_structure": "a calculated one from the Open Quantum Materials Database"}, "values": {"host_band_gap_eV": 9.56, "stable_charges": [1, 0, -1], "transition_levels": [{"charges": "+1/0", "above_valence_band_eV": 1.54, "below_conduction_band_eV": 8.02}, {"charges": "0/-1", "above_valence_band_eV": 4.29, "below_conduction_band_eV": 5.27}], "formation_energy_with_fermi_level_at_valence_band_top_eV": {"+1": null, "0": 1.88, "-1": 6.17}, "formation_energy_with_fermi_level_in_mid_gap_eV": 1.39, "growth_for_these_energies": {"favours_the_defect": "most", "chemical_potentials_from_elements_at_0_K_eV": {"O": -1.1, "F": -2.95}, "in_equilibrium_with": ["O₂ gas at 1000 K and 1 bar", "solid AlF₃ from the Materials Project", "solid Al₂O₃ from the Materials Project"]}, "unpaired_electrons": {"+1": null, "0": 1, "-1": 0}, "capture_of_a_carrier": {"charge_before": 0, "captures": "electron", "zero_phonon_line_eV": 5.27, "relaxation_energy_eV": 2.35, "mean_phonon_energy_meV": 64, "huang_rhys_factor": null, "classical_barrier_to_nonradiative_capture_eV": null, "emission_peak_if_radiative_eV": 2.92, "emission_width_at_300_K_eV": 0.99}}, "ground_state": {"method": "r²SCAN", "program": "our DFT code", "energy_above_hull_meV_per_atom": 1, "magnetic_order": "none"}, "notes_on_the_results": {"notes": ["By its imaginary polar vibration the perfect crystal would distort at 0 K, and these numbers are for the undistorted form.", "Charges from +1 to −1 were calculated, in a supercell of 90 atoms whose images lie 10.1 Å apart. There, at one mean-value k-point, away from Γ, VASP relaxed twelve defect structures with PBEsol, and then, with r²SCAN, the best at each charge that the defect held. A relaxation stops, often at its first step in the second functional, once it is predicted to gain under 4 meV more in the first or 8 meV in the second, and that gain is counted. One that runs out of steps may have up to 50 meV left. The size correction (after Kumagai and Oba) uses a static permittivity taken as 4.8 to 11.7 by axis. In our DFT code's perturbation theory with r²SCAN a polar vibration is imaginary, at 25i cm⁻¹, so the crystal has no static permittivity of its own, and that vibration is taken as real and very soft. Of three sites it is on the one that is lowest at a charge of −1, by 0.40 and 1.33 eV in PBEsol. Its other charges were started only there, and on another site its levels may differ. Of the eleven sites that F has, only three were calculated.", "Aligned by the mean electrostatic potential, HSE06's valence-band top lies 1.14 eV below r²SCAN's, and its conduction-band bottom 0.19 eV above r²SCAN's, whose gap is 8.24 eV with the supercell's settings. Unless it is said below, a deep level stays put while those edges move, so its depth changes by that edge's shift.", "The formation energies and levels are from single points in our DFT code with r²SCAN, at the same k-point, on the structures that VASP relaxed: the perfect cell's and the defect's at charges of +1, 0 and −1. The elements' energies are our DFT code's too, as the chemical potentials are. The structures, the spins, the orbitals that decide which states count and the relaxation that follows a capture are VASP's. So are r²SCAN's own gap and band edges above, and the energy by which the perfect crystal traps a carrier, which therefore compares only roughly with the energies here.", "At a charge of −1, it has 2 Al at 1.73 Å, where F had 2 Al at 1.82 Å. At a charge of 0, with one unpaired electron and 86% of the atoms' spin on one O, it has 2 Al at 1.85 Å, where F had 2 Al at 1.82 Å. At a charge of +1, it has 1 F at 1.49 Å and 2 Al at 1.87 to 1.97 Å, where F had 2 Al at 1.82 Å, and one F atom has moved 1.4 Å towards the defect's site.", "These energies put the crystal 1 meV per atom above its competing phases of other formulas, which is within the functional's error, so it is taken as level with them, which narrows the chemical potentials' range or fixes them.", "At a charge of 0 the defect can capture an electron from the conduction-band bottom, which frees 5.27 eV. The atoms then move, by 3.9 amu^½ Å in mass-weighted distance, and give 2.35 eV to phonons, so the emission peaks at 2.92 eV. Of that relaxation, 0.72 eV is the correction for the cell's size, mostly for the ions' polarisation beyond it. The motion and its forces are only those within the cell. By the forces that set off that motion, the phonons' mean energy is 64 meV. That makes the band 0.91 eV wide at half its height in the cold, and 0.99 eV at 300 K. The classical barrier to capture and the Huang–Rhys factor are too sensitive to the small forces that were left on the initial structure to be given. Any error in HSE06's gap passes into these energies. Stiff modes rule the phonons' mean energy, so a Huang–Rhys factor made from it would be a lower bound. In our tests in GaN, this method's emission peaks were 0.15 to 0.9 eV too low.", "F₂ and O₂ are taken as no richer than at 1000 K and 1 bar, and all else is at 0 K. With the Fermi level less than 3.39 eV below the conduction-band bottom its energy is below zero, so it would form until it had pushed the Fermi level back.", "By this method, the last hole at a charge of +1 is bound hardly more deeply, if at all, than one that traps itself in the perfect crystal, which gains 1.97 eV with its self-interaction avoided. So it may belong or pass to the host, and that charge may not be stable. Only the nearest neighbours are listed, so longer bonds may be left out. HSE06 often makes so wide a gap too narrow, by a few tenths of an eV or, in the widest, by over 2 eV, so levels may lie further from one edge or both than is given, and one just inside the true gap may be missed. The edges' error also passes into the formation energies of charged states, and of those with a shallow or localised carrier.", "With two or more holes, this defect may have a lower structure than the search found, since the atoms around it can then bond or move in more ways than were tried. So the values that this is likeliest to change aren't given, and the others are for the structures that were found."]}, "run_times": {"this_property": ["Our DFT code, r²SCAN single point (30 atoms, 24 k-points): 16 s on 4 vCPUs (Intel Xeon).", "Our DFT code, HSE06 single point with band energies (30 atoms, 15 k-points, bands at 1 k-point): 95 s on 16 vCPUs (Intel Xeon).", "Our DFT code, r²SCAN single point with band energies (30 atoms, 63 k-points, bands at 4 k-points): 8 s on 16 vCPUs (AMD EPYC).", "Our DFT code, r²SCAN DFPT Γ-point phonons, permittivity and Born charges with their ground state (30 atoms, 24 k-points, further k-points of its own for the field's response): 1.7 min on 16 vCPUs (Intel Xeon).", "pydefect, finite-size charge corrections, 13 runs: 2 to 3 s each on 4 vCPUs, summing to 29 s.", "Our DFT code, r²SCAN single point, 4 runs (90 atoms, 1 k-point): from 18 s (charged cell) to 80 s on 4 vCPUs (Intel Xeon), summing to 2.5 min.", "Its runs, timed or not, include those on the perfect crystal, and any on an element, but not those behind its hull of competing phases."]}}